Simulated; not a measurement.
{"formula": "LaCu6Au6", "space_group": "Immm", "property": "relaxed structure and formation energy", "method": {"name": "r²SCAN", "program": "dft", "known_error": "On alloys and other crystals with few anions or none in our tests, it missed measured formation enthalpies by 0.05 eV per atom and volumes by 1.5% on average. Its competing phases and elements may have used any of our builds. Put on one zero, their energies agreed within 0.13 meV per atom in nine of ten, but about one magnetic run in fifty ended in another state."}, "notes": ["A learned potential took the relaxation's first steps, and DFT finished it. No distortion of lower symmetry was looked for, except any that an order of spins or orbitals brings, so the crystal may be unstable against one.", "The values with spin–orbit coupling rest on a further run, with no atom moved. All the others leave it out.", "The hull is built from a list of measured and predicted phases of these elements, in the same method. Most of those were relaxed by a learned potential and then loosely by DFT, which in a few left the potential's cell as it was.", "In our tests the cohesive energies of 22 transition metals missed by 0.4 eV per atom on average, and a compound carries its elements' errors in proportion.", "The states at the Fermi level are averaged over about 0.1 eV.", "A label such as Cu1 counts that element's sites, in the structure's order.", "The formation energy is relative to double hcp La, fcc Cu and fcc Au.", "Our list of phases has no other structure of this formula, so none was compared."], "structure": {"cell": {"a": 5.177, "b": 8.98, "c": 8.969}, "sites": [["La", "2a", 0, 0, 0], ["Cu", "4j", 0.5, 0, 0.2361], ["Cu", "8k", 0.25, 0.25, 0.25], ["Au", "4g", 0, 0.3453, 0], ["Au", "4h", 0, 0.3041, 0.5], ["Au", "4i", 0, 0, 0.3387]], "relaxed_in": "r²SCAN", "before_relaxation": {"source": "a calculated one from the Alexandria database", "space_group": "Immm", "cell": {"a": 5.25, "b": 9.048, "c": 9.066}, "sites": [["La", "2a", 0, 0, 0], ["Cu", "4j", 0.5, 0, 0.2353], ["Cu", "8k", 0.25, 0.25, 0.25], ["Au", "4g", 0, 0.3447, 0], ["Au", "4h", 0, 0.3054, 0.5], ["Au", "4i", 0, 0, 0.3388]]}}, "values": {"formation_energy_eV_per_atom": -0.261, "energy_above_hull_meV_per_atom": 21, "cohesive_energy_eV_per_atom": 3.94, "band_gap_eV": 0.0, "states_at_fermi_level_per_eV_per_atom": 0.31, "unenhanced_sommerfeld_coefficient_mJ_per_K2_per_mol_of_atoms": 0.73, "density_g_per_cm3": 13.56, "volume_Å3_per_atom": 16.04, "magnetic_order": "none", "formation_energy_with_spin_orbit_eV_per_atom": -0.265, "band_gap_with_spin_orbit_eV": 0.0, "states_at_fermi_level_with_spin_orbit_per_eV_per_atom": 0.32, "dimensions_of_bonding": 3, "is_polar": false, "nearest_neighbours_Å": {"Cu–Cu": 2.59, "Cu–Au": 2.63, "La–Au": 3.04}, "neighbours": {"La": "8 Au (2 at 3.04, 2 at 3.10 and 4 at 3.13 Å) and 12 Cu (4 at 3.34 and 8 at 3.43 Å)", "Cu1": "4 Cu at 2.59 Å, 6 Au (2 at 2.74 and 4 at 2.75 Å) and 2 La at 3.34 Å [distorted icosahedron]", "Cu2": "4 Cu at 2.59 Å, 6 Au (2 at 2.63, 2 at 2.71 and 2 at 2.73 Å) and 2 La at 3.43 Å [icosahedron]", "Au1": "6 Cu (4 at 2.73 and 2 at 2.74 Å), 7 Au (1 at 2.78, 2 at 2.92 and 4 at 3.27 Å) and 1 La at 3.10 Å", "Au2": "6 Cu (4 at 2.63 and 2 at 2.75 Å), 4 Au (2 at 2.92 and 2 at 3.09 Å) and 2 La at 3.13 Å", "Au3": "6 Cu (4 at 2.71 and 2 at 2.75 Å), 7 Au (1 at 2.89, 2 at 3.09 and 4 at 3.27 Å) and 1 La at 3.04 Å"}, "lowest_mixture_of_other_formulas": [{"formula": "Cu3Au", "space_group": "Pm-3m", "share_of_atoms": 0.56, "formation_energy_eV_per_atom": -0.041, "structure_is_from": "the Materials Project"}, {"formula": "La14Au51", "space_group": "P-6", "share_of_atoms": 0.357, "formation_energy_eV_per_atom": -0.712, "structure_is_from": "the Materials Project"}, {"formula": "CuAu", "space_group": "P4/mmm", "share_of_atoms": 0.082, "formation_energy_eV_per_atom": -0.055, "structure_is_from": "the Materials Project"}], "energy_above_that_mixture_meV_per_atom": 21}, "notes_on_the_results": {"notes": ["The relaxed crystal is itself among the listed phases, one from Alexandria.", "No lower state came from starting with parallel spins."]}, "run_times": {"relaxation_and_ground_state": ["The learned potential PET-MAD, first guess at the structure, which DFT may not use (13 atoms): 16 s on 4 vCPUs (AMD EPYC).", "r²SCAN single point, 4 runs (13 atoms): from 10 s (45 k-points, spin-polarised) to 28 s (160 k-points, spin-polarised, light settings) on 4 vCPUs, summing to 74 s.", "r²SCAN single point (13 atoms, 500 k-points): 35 s on 16 vCPUs (Intel Xeon).", "r²SCAN relaxation, 2 runs (13 atoms, 5 steps): 11 s (180 k-points) and 28 s (500 k-points) on 16 vCPUs.", "r²SCAN single point with band energies (13 atoms, 256 k-points, bands at 228 k-points): 18 s on 16 vCPUs (AMD EPYC).", "r²SCAN single point with density of states (13 atoms, 144 k-points, 1,152-point k-mesh for the density of states): 17 s on 16 vCPUs (AMD EPYC).", "r²SCAN+SOC single point with density of states (13 atoms, 144 k-points, 1,152-point k-mesh for the density of states): 50 s on 16 vCPUs (AMD EPYC).", "Together these used 48 vCPU-minutes."]}}